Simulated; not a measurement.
{"formula": "KH2PO4", "space_group": "P2_1/c", "property": "effective masses", "method": {"name": "r²SCAN without spin–orbit coupling or phonons, as the bare bands' conductivity masses, averaged over each edge's carriers at 300 K", "program": "The DFT code and BoltzTraP2 26.3.1", "known_error": "We have no test on bands as narrow as its holes', whose masses depend strongly on the functional, and whose real carriers often hop as small polarons, while in our tests the electrons' masses of 12 semiconductors were 8% off HSE06's."}, "notes": ["A carrier's mass is the harmonic mean over directions.", "The distance to the next band is the least at one k-point, among the states within 0.1 eV of the edge.", "Values are capped at 50 mₑ. A heavier mass is only rough, and the interpolation's noise can make it far too light.", "Coordinates of k are in the reciprocal axes of the conventional cell.", "The remaining notes are on the crystal's structure and ground state.", "The gap in r²SCAN is typically 20 to 30% too narrow, by our tests."], "values": {"electron_mass_mₑ": 0.53, "electron_masses_by_direction_mₑ": {"along b": 0.52, "across that direction": 0.54}, "electron_density_of_states_mass_mₑ": 0.53, "effective_density_of_conduction_states_at_300_K_per_cm3": 9.6e+18, "conduction_bottom_at": "Γ", "distance_to_the_next_conduction_band_eV": 0.64, "hole_mass_mₑ": 20, "hole_masses_by_direction_mₑ": {"at 12° from a": 10, "along b": 34, "at 12° from the normal to the ab plane": "over 50"}, "hole_density_of_states_mass_mₑ": 19, "effective_density_of_valence_states_at_300_K_per_cm3": 2.1e+21, "valence_top_at": "near k = (0.49, 0.29, −0.07)", "distance_to_the_next_valence_band_eV": 0.0}, "structure": {"cell": {"a": 6.169, "b": 4.479, "c": 13.956, "beta": 92.02}, "sites": [["K", "4e", 0.2339, -0.0076, 0.3709], ["H", "2a", 0, 0, 0], ["H", "2b", 0.5, 0, 0], ["H", "4e", 0.2637, 0.4828, 0.188], ["P", "4e", 0.2603, 0.0224, 0.1256], ["O", "4e", 0.103, 0.1683, 0.0506], ["O", "4e", 0.154, 0.7179, 0.6839], ["O", "4e", 0.3434, 0.2181, 0.6938], ["O", "4e", 0.4611, 0.6032, 0.5764]], "relaxed_in": "r²SCAN", "starting_structure": "a calculated one from the Materials Project"}, "ground_state": {"method": "r²SCAN", "program": "dft", "energy_above_hull_meV_per_atom": 12, "magnetic_order": "none"}, "notes_on_the_results": {"notes": ["Holes, whose edge lies at a point near k = (0.49, 0.29, −0.07): 9.96 mₑ at 12° from a, 34.5 along b and 56 at 12° from the normal to the ab plane, with a harmonic mean of 20.4. Their density-of-states mass, with all bands and valleys, is 19.3 mₑ. At the edge's own wavevector, the next band lies 0.02 eV lower. Among the states within 0.1 eV of the edge, that vertical distance falls to zero.", "The remaining notes are on the crystal's structure and ground state.", "The crystal lies 12 meV per atom above another structure of this formula, a measured one (COD 1008175) in space group Fdd2."]}, "run_times": {"this_property": ["r²SCAN single point with band energies, 6 runs (32 atoms, 24 k-points): from 10 s (bands at 44 k-points) to 26 s (bands at 320 k-points) on 16 vCPUs (AMD EPYC), summing to 92 s.", "r²SCAN single point with band energies (32 atoms, 24 k-points, bands at 1 k-point): 6 s on 4 vCPUs (AMD EPYC).", "BoltzTraP2, band interpolation and Boltzmann transport (32 atoms, 10 bands, 451 irreducible k-points): 15 s on 4 vCPUs (AMD EPYC).", "Together these used 26 vCPU-minutes."]}}